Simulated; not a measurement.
{"formula": "ScZn12", "space_group": "I4/mmm", "property": "vacancy", "of": {"defect": "Zn vacancy", "site": ["Zn", "8f", 0.25, 0.25, 0.25], "charge": 0}, "method": {"name": "r²SCAN supercell, relaxed in a fixed cell", "program": "dft", "known_error": "In 25 pure metals the vacancy's energy was 0.3 eV from the measured one on average and up to 1.1 eV off; no alloy or metallic compound was checked, and of magnetic compounds only two oxides, whose O vacancies were 0.3 and 0.9 eV too high."}, "notes": ["It is in a supercell of 52 atoms that repeats every 10.0 Å.", "In the compound the chemical potential of Zn is at most its element's, and wherever it is lower, the vacancy costs less by as much.", "An element's sites are numbered in the order in which the structure lists them."], "structure": {"cell": {"a": 8.656, "c": 5.095}, "sites": [["Sc", "2a", 0, 0, 0], ["Zn", "8f", 0.25, 0.25, 0.25], ["Zn", "8i", 0.3519, 0, 0], ["Zn", "8j", 0.2858, 0.5, 0]], "relaxed_in": "r²SCAN", "starting_structure": "a measured one from the Crystallography Open Database"}, "values": {"formation_energy_with_its_atom_put_in_its_element_eV": 0.57, "the_same_with_no_atom_moved_eV": 0.85, "element_as": "hcp Zn (space group P6_3/mmc)", "change_of_net_moment_muB": 0.0}, "ground_state": {"method": "r²SCAN", "program": "dft", "energy_above_hull_meV_per_atom": 0, "magnetic_order": "none"}, "notes_on_the_results": {"notes": ["Of the sites that DFT relaxed, the cheapest is Zn1.", "Relaxing moves the nearest atoms: 10 Zn by 0.10 Å inwards.", "A learned potential (PET-OMat) gave DFT its first guesses, and found no other low minimum by pushing the atoms around this vacancy. Also relaxed: Zn3, 0.20 eV higher (its largest move is Zn's 0.18 Å); Zn2, 0.32 eV higher (its largest move is Zn's 0.08 Å). That comparison is only on the relaxation's coarser k-points."]}, "run_times": {"this_property": ["The learned potential PET-OMat, relaxations of a supercell with a vacancy (51 atoms, 3 defect positions): 54 s on 16 vCPUs (AMD EPYC).", "r²SCAN relaxation in a fixed cell, 5 runs (3×3×3 k-mesh): from 26 s (51 atoms, 4 steps) to 81 s (51 atoms, 7 steps) on 16 vCPUs (AMD EPYC), summing to 3.5 min.", "r²SCAN single point, 13 runs: from 9 s (13 atoms, 768 k-points) to 99 s (51 atoms, 192 k-points) on 16 vCPUs (AMD EPYC), summing to 10 min.", "r²SCAN single point (13 atoms, 108 k-points): 8 s on 4 vCPUs (AMD EPYC).", "Together these used 3.9 vCPU-hours.", "Its runs, timed or not, include those on the perfect crystal, but not any shared ones behind its element's energy."]}}